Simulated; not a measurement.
{"formula": "CsPaIrO6", "space_group": "Imma", "property": "Bader charges", "method": {"name": "r²SCAN, with Bader's analysis of the density", "program": "our DFT code", "known_error": "In our tests on over 100 crystals, our DFT code's and VASP's mean charges of an element differed by 0.01 e in the median, and by about 0.3 e at most, in perchlorates, where our DFT code's match a calculation with all the electrons."}, "notes": ["Sites are numbered by element in the order of the structure's list, and are given only where an element's atoms differ by 0.05 e or more.", "A Bader charge is not an oxidation state: in a salt it's usually smaller, and in an alloy it also counts how the atoms share the space.", "Our own script averages the atoms' charges, and gives any maximum of the density on a bond between two like atoms of a non-metal or metalloid to those atoms.", "The values leave out spin–orbit coupling.", "The remaining notes are on the crystal's structure and ground state.", "Few compounds of Pa have been made, so a missing competing phase is likelier than usual.", "The ground state's two gaps alone don't show whether spin–orbit coupling has inverted the bands.", "With spin–orbit coupling a gap in r²SCAN is usually too narrow, unless the bands are inverted, so it needn't be nearer the real one than the gap without.", "The magnetic orders were compared without spin–orbit coupling, which is strong on Ir, and can change which is lowest.", "r²SCAN can choose the wrong magnetic order, or give one to a crystal that really has none."], "caution": "The crystal's structure or ground state is in some doubt; see the notes after the results.", "values": {"mean_charges_e": {"Cs": 0.91, "Pa": 2.99, "Ir": 2.39, "O": -1.05}, "charges_of_unlike_sites_e": {"O1": -0.89, "O2": -1.22, "O3": -1.05}, "mean_basin_volumes_Å3": {"Cs": 39.2, "Pa": 15.8, "Ir": 10.5, "O": 15.3}}, "structure": {"cell": {"a": 7.328, "b": 7.936, "c": 10.821}, "sites": [["Cs", "4e", 0, 0.25, 0.6111], ["Pa", "4a", 0, 0, 0], ["Ir", "4c", 0.25, 0.25, 0.25], ["O", "4e", 0, 0.25, 0.2947], ["O", "4e", 0, 0.25, 0.9227], ["O", "16j", 0.2108, 0.0792, 0.1281]], "relaxed_in": "r²SCAN", "starting_structure": "a calculated one from the Alexandria database"}, "ground_state": {"method": "r²SCAN", "program": "our DFT code", "energy_above_hull_meV_per_atom": 29, "magnetic_order": "antiferromagnetic"}, "notes_on_the_results": {"notes": ["The remaining notes are on the crystal's structure and ground state.", "Without a U, the gap in r²SCAN of a compound with moments on an open d shell can be several times too narrow."]}, "run_times": {"this_property": ["Our DFT code, r²SCAN single point with Bader charges (18 atoms, 5×5×5 k-mesh, spin-polarised): 46 s on 16 vCPUs (Intel Xeon)."]}}